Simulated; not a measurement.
{"formula": "Ti2Te2S", "space_group": "P2_1/m", "property": "band gap", "method": {"name": "HSE06, without phonons or spin–orbit coupling", "program": "dft", "known_error": "In our tests HSE06 left no gap in two magnets that are measured to have one of about 1 eV or more."}, "notes": ["The calculation keeps the crystal's symmetry, so it could miss a gap that needs orbitals or charges to order, or atoms to pair.", "The remaining notes are on the crystal's structure and ground state.", "Without a U, r²SCAN can turn an insulating sulfide or selenide with moments into a metal, as r²SCAN did GaV₄S₈ in our tests, though most such metals had no gap in HSE06 either.", "r²SCAN can give a metal moments that are too large, or that the real one lacks, and can choose the wrong order."], "caution": "Some of these results are doubtful; see the notes after them.", "values": {"band_gap_eV": 0.0, "sizes_of_the_largest_moments_within_atomic_spheres_μB": {"Ti": 0.68}}, "structure": {"cell": {"a": 6.743, "b": 3.758, "c": 9.799, "beta": 109.01}, "sites": [["Ti", "2e", 0.1403, 0.25, 0.1674], ["Ti", "2e", 0.3177, 0.25, 0.5079], ["Te", "2e", 0.7314, 0.25, 0.9875], ["Te", "2e", 0.9892, 0.25, 0.6588], ["S", "2e", 0.5055, 0.25, 0.3391]], "relaxed_in": "r²SCAN", "starting_structure": "a calculated one from the Open Quantum Materials Database"}, "ground_state": {"method": "r²SCAN", "program": "dft", "energy_above_hull_meV_per_atom": 47, "band_gap_eV": 0.0, "band_gap_with_spin_orbit_eV": 0.0, "magnetic_order": "ferrimagnetic", "kind_of_order_is_decided_in_this_method": false}, "notes_on_the_results": {"notes": ["Neither spin has a gap at the Fermi level in HSE06.", "HSE06's state is the lower of two that were found with the d or f orbitals filled differently, by 1 meV per atom.", "The remaining notes are on the crystal's structure and ground state.", "The magnetic order is undecided, since the lowest states are too close to rank with confidence.", "Against the structure on which the magnetic orders were first compared, the lowest one's relaxation strains the crystal by up to 1.8% and shifts atoms by up to 0.09 Å."]}, "run_times": {"this_property": ["HSE06 single point with band energies, 2 runs (10 atoms, 60 k-points, bands at 13 k-points, spin-polarised): 1.8 to 2.2 min each on 16 vCPUs (AMD EPYC).", "PBEsol+U single point, 6 runs (10 atoms, 12 k-points, spin-polarised): 9 to 15 s each on 4 vCPUs (AMD EPYC), summing to 70 s.", "PBEsol+U search for the lowest filling of the orbitals (10 atoms, 12 k-points, spin-polarised, light settings): 2.0 min on 4 vCPUs (AMD EPYC).", "Together these used 77 vCPU-minutes."]}}